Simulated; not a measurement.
{"formula": "K2Ga3", "space_group": "I4/mmm", "property": "dielectric response", "method": {"name": "r²SCAN perturbation theory, at 0 K", "program": "dft", "known_error": "In our tests against measurements, in r²SCAN, electronic permittivities of main-group and closed-shell compounds were typically 4% too high (65 crystals), and static ones under 20 were 4% off (85, mostly measured at room temperature)."}, "notes": ["In our tests on crystals that have gaps under 1.5 eV and no Pb or Bi, the electronic permittivity was up to 40% off.", "The indices and the reflectance, at normal incidence, hold well below the gap and above the vibrations, and the polarisability is by Clausius and Mossotti's relation. A single permittivity is a mean over directions, and the single index and the reflectance follow from the mean electronic permittivity. The principal indices are listed lowest first, and the birefringence is their spread.", "Tensors have x along a and y in the plane of a and b, and a Born tensor is that of the atom at its site's listed position, with a row for each direction of the field. An element's sites are numbered in the structure's order.", "The listed frequencies are harmonic, at Γ and transverse, with each degenerate set given once. Stability away from Γ wasn't calculated."], "caution": "Some of these results are doubtful; see the notes after them.", "structure": {"cell": {"a": 6.1, "c": 14.677}, "sites": [["K", "4d", 0, 0.5, 0.25], ["K", "4e", 0, 0, 0.3907], ["Ga", "4e", 0, 0, 0.1387], ["Ga", "8i", 0.2943, 0, 0]], "relaxed_in": "r²SCAN", "starting_structure": "a calculated one from the Materials Project"}, "values": {"static_permittivity": 18.8, "electronic_permittivity": 15.0, "ionic_permittivity": 3.84, "refractive_index": 3.87, "principal_refractive_indices": [3.403, 4.088, 4.088], "birefringence": 0.685, "reflectance_below_the_gap": 0.348, "electronic_polarisability_Å3_per_formula_unit": 26.8, "static_permittivity_tensor": [[20.1, 0, 0], [0, 20.1, 0], [0, 0, 16.3]], "electronic_permittivity_tensor": [[16.7, 0, 0], [0, 16.7, 0], [0, 0, 11.6]], "born_charges_e": [{"site": "K1", "mean": 1.02, "tensor": [[0.77, 0, 0], [0, 0.77, 0], [0, 0, 1.53]]}, {"site": "K2", "mean": 1.06, "tensor": [[1.22, 0, 0], [0, 1.22, 0], [0, 0, 0.72]]}, {"site": "Ga1", "mean": -1.31, "tensor": [[-1.57, 0, 0], [0, -1.57, 0], [0, 0, -0.77]]}, {"site": "Ga2", "mean": -0.39, "tensor": [[0.54, 0, 0], [0, -0.96, 0], [0, 0, -0.74]]}], "infrared_active_frequencies_cm-1": [73, 85, 93, 107, 124, 189, 198], "permittivity_that_each_adds": [0.2, 1.52, 1.79, 0.07, 0.05, 0.0, 0.21], "other_optical_frequencies_cm-1": [43, 57, 81, 85, 89, 119, 143, 152, 173, 180, 210, 278], "highest_polar_longitudinal_frequency_cm-1": 200}, "ground_state": {"method": "r²SCAN", "program": "dft", "energy_above_hull_meV_per_atom": 0, "magnetic_order": "none"}, "notes_on_the_results": {"notes": ["The k-mesh may be coarse for the vibrations. It wasn't refined further, since a small error in their forces would change the static permittivity by under 4%.", "The least direct gap is only 0.66 eV in r²SCAN, whose gaps are usually too narrow, so the electronic permittivity and the figures that grow with it may be too large. In our tests r²SCAN's ε∞ was 7% above measurement in GaAs, but 29% in Cu₂O, whose band edge has d states.", "Of the 3.84 that the ions add to the mean permittivity, 1.79 comes from the vibration at 93 cm⁻¹ (kinetic energy 74% K and 26% Ga) and 1.52 from that at 85 cm⁻¹ (73% K and 27% Ga). The lowest vibration that adds 0.1 or more is at 73 cm⁻¹ (72% Ga and 28% K), and adds 0.20. The polar vibrations' mean frequency, weighted by what each adds and taken over inverse squares, is 90 cm⁻¹.", "The lowest optical vibration's kinetic energy is 58% K and 42% Ga, and the highest one's 100% Ga.", "The structure's symmetry forbids piezoelectricity.", "The remaining notes are on the crystal's structure and ground state.", "At its size, the gap in r²SCAN is typically 20 to 40% too narrow, by our tests, and can be under half the real one."]}, "run_times": {"this_property": ["r²SCAN DFPT Γ-point phonons, permittivity and Born charges with their ground state (10 atoms, 147 k-points, 12×12×12 k-mesh for the density and further k-points of its own for the field's response): 3.6 min on 16 vCPUs (AMD EPYC)."]}}